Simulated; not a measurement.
{"material": "amorphous SiO₂/largely crystalline HfO₂ with an oxide layer of 75% Y and 25% B", "family": "dipole layers between amorphous silica and largely crystalline hafnia", "design": {"dopant": "Y", "codopant": "B", "share": 25}, "added_cations_1e14_per_cm2": {"B": 1.81, "Y": 5.44}, "method": "Learned potentials made this structure. NEP89 quenched the two films, and PET-MAD relaxed them, and then, with every mass set to 25 u, melted the middle of the stack at 5000 K, held it at 3200 K for 4.5 ps, cooled it to 1400 K in 9 ps and then to 100 K, and relaxed it. r²SCAN at 500 eV (PAW, Γ point, dipole correction) then relaxed it for up to 12 steps, towards 0.12 eV/Å. Atoms tagged 0 stayed where the potentials put them, and those tagged 2 moved as one body. The undoped stacks' and crystalline oxides' values were calculated beforehand in the DFT code, with the same PAW files. A threshold shift is the vacuum step of a blank, which is the same stack with a layer of HfO₂, less this stack's.", "check_against_measurements": "This method missed its check: for six elements, differences between mean shifts were 0.32 V off, where 0.25 was allowed and predicting no change gives 0.44. That supports a large change's direction, and not its size. The other quantities are unchecked. No measured shift was compared for B. Measured with Y alone, in other stacks: −0.14 V for 0.1 nm of its oxide, and −0.22 V for 0.7 nm (Zheng et al., IEEE Transactions on Electron Devices, 2022).", "limits": "There is no silicon channel, gate metal or fixed charge, and the layer was put at the interface by hand. The potentials have no explicit long-range electrostatics. PET-MAD's energies favour large dipoles more than r²SCAN's do, so it probably exaggerates differences between layers. The slab's free faces can set its gap. The melt's height is fixed by an assumed volume for each oxide, which the added thickness mostly repeats.", "note": "This is one small glass. Its step scatters from glass to glass by 0.6 to 1.2 V, depending on the layer, so only the mean of many is a prediction. A state's shares are as the DFT code divides it among the atoms, and another division would give other shares.", "zero_of_the_shifts": "The blank only adds HfO₂ to HfO₂, which should shift nothing, yet its vacuum step lies 0.26 ± 0.05 V from that of the stack with no layer, for an unknown cause. So the zero of these shifts is unsure by about that much, and those from the blank were mostly more negative than the measured ones.", "threshold_shift_of_all_cells_V": {"mean": -0.289, "standard_error": 0.069, "cells": 127, "mean_from_the_stack_with_no_layer": -0.021}, "r2SCAN": {"vacuum_step_hafnia_less_silica_eV": -2.566, "slab_gap_eV": 2.807, "highest_filled_state_shares": {"Si": 0.03, "O": 0.96, "Hf": 0.0, "Y": 0.02, "B": 0.0}, "lowest_empty_state_shares": {"Si": 0.0, "O": 0.4, "Hf": 0.6, "Y": 0.0, "B": 0.0}, "threshold_shift_V": 1.162, "largest_force_left_eV_per_angstrom": 0.097, "dopants": {"B": {"effective_coordination_number": 2.96, "oxygen_bond_angstrom": 1.371, "share_of_its_oxygens_on_Si": 0.17, "share_of_its_oxygens_on_Hf": 0.5}, "Y": {"effective_coordination_number": 5.08, "oxygen_bond_angstrom": 2.248, "share_of_its_oxygens_on_Si": 0.48, "share_of_its_oxygens_on_Hf": 0.48}}, "Si_O_Si_bridges": 43, "oxygens_on_one_Si": 10, "O_O_bonds": 0}, "structure_from_the_learned_potentials": {"cell_angstrom": [10.5, 10.5, 29.0], "elements": "Si O Si O O Si Si O Si O O O O Si O Si O O O O Si O Si O O Si Si Si O O O O Si O O Si O O O Si O O O Si O Si O O O O O O O Si Si O O O O O O O Si Si Si O Si O O Si O O O Hf O O O Hf Hf O Hf O O O O O O O O O O Hf O O O Hf O O O Hf O O O O O Hf O O O Hf O Hf O Hf Hf O Hf O O O O O Hf Hf O Hf Hf O O O Hf O Hf Hf O O Hf O O O Hf O Hf Hf Y Y O O O O O O O O Y Y O O B B O O Y Y", "tags": "00001100011011111111101000011110101011010100110101001100111000000000110012211121221212212221111111212211222122122122121112221111221221122122211111111111111111111111", "positions_angstrom": [[4.75, 7.036, 8.675], [2.42, 5.132, 5.93], [0.911, 1.338, 6.194], [9.968, 1.146, 5.425], [8.606, 0.236, 12.444], [7.27, 5.568, 9.327], [4.015, 5.354, 6.307], [6.361, 6.863, 8.885], [9.177, 10.267, 5.858], [10.108, 7.952, 9.751], [8.186, 8.331, 11.6], [8.077, 5.046, 8.028], [2.298, 2.72, 12.093], [6.405, 9.271, 15.365], [6.428, 4.366, 10.004], [9.237, 7.283, 10.93], [3.19, 4.495, 10.29], [10.194, 6.755, 12.14], [4.504, 0.205, 9.236], [2.104, 8.939, 9.32], [1.804, 4.704, 9.468], [4.184, 5.686, 7.916], [3.612, 9.427, 9.948], [8.884, 2.545, 8.14], [4.571, 6.675, 5.519], [6.017, 2.934, 6.282], [1.333, 4.062, 6.523], [8.251, 9.244, 12.933], [0.508, 6.801, 14.732], [8.494, 5.923, 14.036], [3.438, 9.928, 11.46], [9.097, 10.41, 7.498], [0.767, 3.421, 12.015], [2.568, 8.235, 5.538], [4.885, 8.682, 15.298], [8.727, 3.839, 7.167], [0.625, 10.31, 11.843], [6.61, 1.656, 10.013], [7.56, 3.459, 6.078], [9.761, 6.87, 13.706], [10.188, 4.301, 6.53], [7.476, 3.102, 12.12], [1.618, 2.688, 5.688], [0.97, 7.788, 8.891], [1.494, 6.259, 9.117], [9.877, 0.726, 11.532], [4.386, 8.223, 7.615], [10.146, 2.255, 12.089], [6.209, 0.022, 7.534], [9.592, 0.795, 9.938], [0.701, 8.116, 7.356], [10.209, 9.089, 5.338], [0.685, 4.152, 10.55], [3.555, 3.839, 11.746], [6.171, 10.5, 5.904], [0.667, 1.459, 7.794], [8.382, 6.044, 10.392], [4.894, 2.959, 11.606], [4.29, 7.868, 9.998], [5.818, 1.536, 5.443], [7.659, 10.104, 5.328], [1.819, 3.884, 8.044], [4.148, 8.184, 5.992], [5.887, 1.155, 8.644], [1.2, 8.951, 6.052], [4.926, 4.071, 5.89], [9.696, 1.158, 8.384], [5.078, 9.391, 5.403], [0.498, 4.264, 13.367], [6.414, 3.018, 10.951], [1.77, 10.483, 6.064], [5.759, 2.565, 7.853], [4.101, 0.808, 19.679], [4.355, 2.462, 23.247], [0.354, 9.466, 21.659], [8.588, 4.627, 16.486], [9.171, 2.081, 18.446], [5.233, 9.604, 19.596], [7.021, 7.712, 22.145], [1.635, 5.901, 17.963], [4.357, 5.961, 23.246], [3.212, 0.713, 23.669], [4.205, 2.485, 17.884], [5.654, 7.71, 23.617], [4.333, 7.675, 19.745], [0.357, 5.964, 21.659], [5.605, 9.465, 21.661], [0.546, 0.49, 14.705], [0.402, 4.212, 23.614], [8.131, 2.462, 21.856], [8.133, 5.962, 21.854], [2.988, 4.236, 18.038], [9.676, 7.375, 18.897], [7.298, 8.108, 16.188], [6.831, 4.132, 19.941], [5.473, 5.928, 19.513], [7.003, 5.99, 18.047], [1.14, 0.659, 19.878], [8.461, 4.212, 23.667], [0.421, 5.928, 19.543], [5.602, 2.463, 21.66], [3.213, 7.713, 23.668], [9.39, 8.508, 13.908], [1.576, 7.728, 19.95], [0.352, 2.461, 21.656], [9.606, 2.461, 23.244], [3.21, 4.213, 23.672], [6.585, 9.581, 18.126], [5.652, 4.211, 23.616], [9.609, 9.461, 23.247], [3.434, 0.93, 15.995], [9.606, 5.961, 23.244], [0.405, 0.713, 23.616], [8.103, 3.931, 18.212], [1.77, 4.212, 22.143], [2.883, 9.463, 21.857], [2.91, 0.795, 17.828], [5.605, 5.962, 21.659], [1.606, 4.193, 20.002], [9.418, 10.415, 16.306], [6.428, 3.86, 14.951], [8.463, 0.714, 23.671], [4.357, 9.462, 23.246], [7.02, 0.712, 22.146], [6.852, 7.711, 20.014], [0.271, 9.337, 19.443], [7.82, 7.958, 18.298], [6.716, 2.411, 17.751], [2.88, 2.463, 21.858], [2.884, 5.961, 21.857], [5.448, 2.417, 19.552], [5.653, 0.714, 23.618], [1.769, 0.712, 22.142], [2.976, 7.628, 18.171], [2.675, 9.198, 14.388], [8.132, 9.463, 21.863], [1.771, 7.712, 22.143], [6.687, 0.787, 20.021], [8.462, 7.71, 23.671], [0.404, 7.714, 23.615], [7.019, 4.212, 22.143], [9.649, 4.387, 19.402], [7.926, 0.62, 17.579], [0.342, 2.56, 19.495], [0.718, 8.959, 15.554], [2.309, 0.343, 12.931], [3.232, 4.118, 16.049], [6.904, 9.24, 13.81], [6.542, 0.316, 15.906], [1.327, 9.338, 17.738], [3.856, 9.449, 18.03], [9.142, 1.968, 15.212], [8.957, 9.767, 18.795], [1.626, 2.519, 17.987], [8.53, 3.546, 13.9], [6.99, 5.798, 15.687], [3.478, 4.889, 12.95], [4.228, 6.001, 17.869], [9.884, 0.862, 15.348], [3.517, 8.547, 15.232], [2.871, 7.62, 16.054], [4.316, 4.229, 19.67], [5.146, 2.355, 15.889], [2.173, 5.276, 14.582]]}, "structure_after_r2SCAN": {"cell_angstrom": [10.5, 10.5, 29.0], "elements": "Si O Si O O Si Si O Si O O O O Si O Si O O O O Si O Si O O Si Si Si O O O O Si O O Si O O O Si O O O Si O Si O O O O O O O Si Si O O O O O O O Si Si Si O Si O O Si O O O Hf O O O Hf Hf O Hf O O O O O O O O O O Hf O O O Hf O O O Hf O O O O O Hf O O O Hf O Hf O Hf Hf O Hf O O O O O Hf Hf O Hf Hf O O O Hf O Hf Hf O O Hf O O O Hf O Hf Hf Y Y O O O O O O O O Y Y O O B B O O Y Y", "tags": "00001100011011111111101000011110101011010100110101001100111000000000110012211121221212212221111111212211222122122122121112221111221221122122211111111111111111111111", "positions_angstrom": [[4.75, 7.036, 8.675], [2.42, 5.132, 5.93], [0.911, 1.338, 6.194], [9.968, 1.146, 5.425], [8.666, 0.246, 12.375], [7.244, 5.55, 9.304], [4.015, 5.354, 6.307], [6.361, 6.863, 8.885], [9.177, 10.267, 5.858], [10.051, 7.947, 9.615], [8.169, 8.366, 11.352], [8.077, 5.046, 8.028], [2.344, 2.792, 12.067], [6.343, 9.206, 14.993], [6.383, 4.361, 9.978], [9.213, 7.264, 10.783], [3.237, 4.49, 10.216], [10.231, 6.785, 11.963], [4.493, 0.215, 9.203], [2.093, 8.939, 9.347], [1.832, 4.72, 9.435], [4.184, 5.686, 7.916], [3.619, 9.438, 9.929], [8.884, 2.545, 8.14], [4.571, 6.675, 5.519], [6.017, 2.934, 6.282], [1.333, 4.062, 6.523], [8.22, 9.239, 12.693], [0.361, 6.75, 14.589], [8.398, 5.885, 13.674], [3.51, 9.984, 11.435], [9.097, 10.41, 7.498], [0.803, 3.444, 11.959], [2.568, 8.235, 5.538], [4.852, 8.568, 14.895], [8.727, 3.839, 7.167], [0.714, 10.326, 11.82], [6.606, 1.644, 10.012], [7.56, 3.459, 6.078], [9.686, 6.823, 13.487], [10.188, 4.301, 6.53], [7.555, 3.085, 12.026], [1.618, 2.688, 5.688], [0.97, 7.788, 8.891], [1.515, 6.274, 9.129], [9.962, 0.724, 11.502], [4.386, 8.223, 7.615], [10.215, 2.253, 12.074], [6.209, 0.022, 7.534], [9.625, 0.795, 9.932], [0.701, 8.116, 7.356], [10.209, 9.089, 5.338], [0.714, 4.158, 10.507], [3.601, 3.895, 11.681], [6.171, 10.5, 5.904], [0.667, 1.459, 7.794], [8.367, 5.983, 10.371], [4.927, 2.979, 11.63], [4.283, 7.869, 9.997], [5.818, 1.536, 5.443], [7.659, 10.104, 5.328], [1.819, 3.884, 8.044], [4.148, 8.184, 5.992], [5.887, 1.155, 8.644], [1.2, 8.951, 6.052], [4.926, 4.071, 5.89], [9.696, 1.158, 8.384], [5.078, 9.391, 5.403], [0.488, 4.295, 13.292], [6.434, 3.018, 10.92], [1.77, 10.483, 6.064], [5.759, 2.565, 7.853], [4.189, 0.698, 19.176], [4.49, 2.362, 22.712], [0.49, 9.366, 21.124], [8.643, 4.539, 15.956], [9.233, 1.993, 18.037], [5.299, 9.511, 19.082], [7.156, 7.612, 21.609], [1.759, 5.773, 17.422], [4.493, 5.861, 22.711], [3.347, 0.613, 23.134], [4.265, 2.326, 17.386], [5.789, 7.61, 23.082], [4.456, 7.58, 19.242], [0.492, 5.864, 21.124], [5.741, 9.364, 21.126], [0.496, 0.558, 14.546], [0.538, 4.112, 23.079], [8.266, 2.362, 21.32], [8.269, 5.862, 21.319], [3.099, 4.099, 17.58], [9.845, 7.311, 18.28], [7.254, 8.023, 15.754], [6.96, 4.059, 19.44], [5.626, 5.83, 18.998], [7.137, 5.894, 17.551], [1.261, 0.573, 19.359], [8.597, 4.112, 23.132], [0.537, 5.845, 18.99], [5.738, 2.363, 21.125], [3.349, 7.613, 23.133], [9.302, 8.457, 13.684], [1.705, 7.629, 19.417], [0.487, 2.361, 21.121], [9.742, 2.361, 22.708], [3.346, 4.113, 23.136], [6.667, 9.471, 17.67], [5.788, 4.111, 23.081], [9.745, 9.361, 22.712], [3.396, 0.886, 15.397], [9.742, 5.861, 22.709], [0.54, 0.613, 23.081], [8.197, 3.854, 17.692], [1.905, 4.112, 21.608], [3.019, 9.363, 21.322], [2.951, 0.678, 17.266], [5.741, 5.862, 21.124], [1.73, 4.104, 19.474], [9.361, 10.126, 15.958], [6.438, 3.809, 14.605], [8.599, 0.614, 23.136], [4.492, 9.362, 22.71], [7.155, 0.612, 21.61], [7.0, 7.572, 19.502], [0.364, 9.256, 18.932], [7.949, 7.904, 17.793], [6.773, 2.382, 17.276], [3.016, 2.363, 21.323], [3.02, 5.861, 21.322], [5.54, 2.312, 19.028], [5.789, 0.614, 23.083], [1.905, 0.612, 21.607], [3.102, 7.508, 17.687], [2.61, 9.072, 14.066], [8.267, 9.363, 21.328], [1.907, 7.612, 21.608], [6.816, 0.712, 19.469], [8.598, 7.609, 23.135], [0.54, 7.614, 23.08], [7.155, 4.112, 21.608], [9.782, 4.318, 18.834], [7.955, 0.587, 17.163], [0.437, 2.466, 18.975], [0.653, 8.897, 15.16], [2.417, 0.433, 12.892], [3.361, 4.002, 15.619], [6.81, 9.228, 13.443], [6.461, 0.24, 15.55], [1.425, 9.32, 17.236], [3.942, 9.342, 17.487], [8.941, 1.778, 15.251], [9.021, 9.689, 18.429], [1.699, 2.416, 17.464], [8.638, 3.473, 13.797], [6.896, 5.757, 15.251], [3.499, 5.012, 12.814], [4.364, 5.898, 17.381], [9.803, 0.73, 15.165], [3.502, 8.39, 14.806], [2.928, 7.379, 15.58], [4.45, 4.117, 19.163], [5.176, 2.297, 15.378], [2.174, 5.361, 14.433]]}, "run_times": ["melt and quench of 2 cells with the learned potential PET-MAD, 64 runs (164 atoms): 1,966 to 5,581 s each on 4 vCPUs (AMD EPYC, Intel Xeon).", "r²SCAN relaxation, 127 runs (164 atoms): 121 to 955 s each on 16 vCPUs (AMD EPYC, Intel Xeon).", "HSE06 single point, 4 runs (164 atoms): 541 to 671 s each on 16 vCPUs (AMD EPYC)."]}